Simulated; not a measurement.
{"formula": "BaTiO3", "space_group": "Amm2", "property": "infrared spectrum", "method": {"name": "r²SCAN, from the harmonic vibrations at Γ and the Born charges", "program": "dft", "known_error": "In our tests of r²SCAN on 200 measured infrared and Raman lines of 41 crystals, half of the frequencies were within 1.6% and nine in ten within 7%, soft ones worst, but no intensity was compared with a measurement."}, "notes": ["The remaining notes are on the crystal's structure and ground state.", "The gap in r²SCAN is typically 20 to 30% too narrow, by our tests."], "caution": "Some of these results are doubtful; see the notes after them.", "structure": {"cell": {"a": 3.963, "b": 5.716, "c": 5.749}, "sites": [["Ba", "2a", 0, 0, 0], ["Ti", "2b", 0.5, 0, 0.4844], ["O", "2a", 0, 0, 0.5181], ["O", "4e", 0.5, 0.243, 0.2713]], "relaxed_in": "r²SCAN", "starting_structure": "a measured one from the Crystallography Open Database"}, "values": {"infrared_active_lines": 11, "strongest_line_cm-1": null, "as_calculated_for_the_unstable_structure": {"strongest_line_cm-1": null, "its_intensity_km_per_mol": null, "total_intensity_km_per_mol": 8206, "highest_polar_longitudinal_frequency_cm-1": 720, "lines": [{"frequency_cm-1": -74, "symmetry": "B1 (∥ a)", "relative_intensity": 100, "raman_active": true, "kinetic_energy": "O 53%, Ti 47%", "motion": "stretches Ti–O"}, {"frequency_cm-1": 168, "symmetry": "B2 (∥ b)", "relative_intensity": 10, "raman_active": true, "kinetic_energy": "Ba 40%, O 40%, Ti 20%"}, {"frequency_cm-1": 171, "symmetry": "A1 (∥ c)", "relative_intensity": 7, "raman_active": true, "kinetic_energy": "Ba 41%, O 35%, Ti 24%"}, {"frequency_cm-1": 175, "symmetry": "B1 (∥ a)", "relative_intensity": 4, "raman_active": true, "kinetic_energy": "Ba 41%, Ti 30%, O 29%"}, {"frequency_cm-1": 281, "symmetry": "B2 (∥ b)", "relative_intensity": 53, "raman_active": true, "kinetic_energy": "O 53%, Ti 46%", "motion": "stretches Ti–O"}, {"frequency_cm-1": 291, "symmetry": "B2 (∥ b)", "relative_intensity": 19, "raman_active": true, "kinetic_energy": "O 86%"}, {"frequency_cm-1": 328, "symmetry": "A1 (∥ c)", "relative_intensity": 46, "raman_active": true, "kinetic_energy": "Ti 51%, O 49%", "motion": "stretches Ti–O"}, {"frequency_cm-1": 471, "symmetry": "B1 (∥ a)", "relative_intensity": 4, "raman_active": true, "kinetic_energy": "O 97%"}, {"frequency_cm-1": 484, "symmetry": "B2 (∥ b)", "relative_intensity": 13, "raman_active": true, "kinetic_energy": "O 100%", "motion": "stretches Ti–O"}, {"frequency_cm-1": 545, "symmetry": "A1 (∥ c)", "relative_intensity": 16, "raman_active": true, "kinetic_energy": "O 99%", "motion": "stretches Ti–O"}], "all_absorbing_lines_cm-1": [-74, 168, 171, 175, 281, 291, 308, 328, 471, 484, 545], "their_relative_intensities": [100, 10, 7, 4, 53, 19, 3, 46, 4, 13, 16]}}, "measured": ["The measured highest zone-centre phonon that isn't an LO mode is 532 cm⁻¹ (quoted by Mahmoud et al., Physical Review B, 2014).", "A measured frequency includes anharmonicity, which a harmonic one leaves out, and a mode that the measurement doesn't see can lie higher."], "ground_state": {"method": "r²SCAN", "program": "dft", "energy_above_hull_meV_per_atom": 0, "magnetic_order": "none"}, "notes_on_the_results": {"notes": ["By symmetry, the optical modes are A2, seen in Raman spectra alone; and 4A1 + 3B1 + 4B2, seen in both Raman and infrared spectra.", "The mode at 74i cm⁻¹ would give the strongest line if its frequency were real. No line or strength counts as a value, since the structure is unstable.", "The Born charges, as means over directions and each element's atoms, are 2.76 for Ba, 6.03 for Ti and −2.93 for O.", "An imaginary frequency means that in r²SCAN the crystal would distort along that vibration. Moving the atoms along the vibration at 74i cm⁻¹ would lower the space group to Cm.", "The lines are at their harmonic, transverse frequencies, and a negative one is imaginary. Stability away from Γ wasn't calculated. Only some are described one by one, mostly the strongest. Intensities are areas, averaged over directions and for a mole of the formula as it's written. A relative one has the largest as 100. Brackets give the direction of the field that is absorbed. Only the main shares of the kinetic energy are given. A line with no motion named may still stretch bonds."]}, "run_times": {"this_property": ["r²SCAN DFPT Γ-point phonons, permittivity and Born charges with their ground state (5 atoms, 128 k-points, 128-point k-mesh for the field's response in a reduced basis): 3.0 min on 4 vCPUs (AMD EPYC)."]}}